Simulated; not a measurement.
{"formula": "AgHgBr2Cl", "space_group": "P2_1/m", "property": "effective masses", "method": {"name": "r²SCAN+rVV10 without spin–orbit coupling or phonons, as the bare bands' conductivity masses, averaged over each edge's carriers at 300 K", "program": "The DFT code and BoltzTraP2 26.3.1"}, "notes": ["A carrier's mass is the harmonic mean over directions.", "The distance to the next band is the least at one k-point, among the states within 0.1 eV of the edge.", "Values are capped at 50 mₑ. A heavier mass is only rough, and the interpolation's noise can make it far too light.", "Coordinates of k are in the reciprocal axes of the conventional cell.", "The remaining notes are on the crystal's structure and ground state.", "r²SCAN+rVV10 puts Cu's and Ag's filled d levels too high, so such a compound's gap is typically 1 to 2 eV too narrow, and can close."], "caution": "Some of these results are doubtful; see the notes after them.", "values": {"electron_mass_mₑ": 0.33, "electron_masses_by_direction_mₑ": {"at 12° from the normal to the bc plane": 0.24, "along b": 0.34, "at 12° from c": 0.53}, "electron_mass_within_layers_mₑ": 0.32, "electron_density_of_states_mass_mₑ": 0.34, "effective_density_of_conduction_states_at_300_K_per_cm3": 4.9e+18, "conduction_bottom_at": "Γ", "distance_to_the_next_conduction_band_eV": 0.58, "hole_mass_mₑ": 1.2, "hole_masses_by_direction_mₑ": {"along b": 0.53, "along a": 1.6, "normal to the ab plane": "over 50"}, "hole_mass_within_layers_mₑ": 1.0, "hole_density_of_states_mass_mₑ": 2.6, "effective_density_of_valence_states_at_300_K_per_cm3": 1e+20, "valence_top_at": "zone-boundary point k = (0, 0, 0.5)", "distance_to_the_next_valence_band_eV": 0.17}, "structure": {"cell": {"a": 6.417, "b": 4.942, "c": 9.396, "beta": 112}, "sites": [["Ag", "2e", 0.1291, 0.25, 0.4976], ["Hg", "2e", 0.7457, 0.25, 0.001], ["Br", "2e", 0.1433, 0.25, 0.1794], ["Br", "2e", 0.6911, 0.25, 0.4685], ["Cl", "2e", 0.3586, 0.25, 0.8442]], "relaxed_in": "r²SCAN+rVV10", "starting_structure": "a calculated one from the Alexandria database"}, "ground_state": {"method": "r²SCAN+rVV10", "program": "dft", "energy_above_hull_meV_per_atom": 56, "magnetic_order": "none"}, "notes_on_the_results": {"notes": ["The valence band comes within 0.02 eV of its top at Γ too.", "Holes, whose edge lies at the zone-boundary point k = (0, 0, 0.5): 0.53 mₑ along b, 1.58 along a and 270 normal to the ab plane, with a harmonic mean of 1.20. Within the layers the mass runs from 0.53 mₑ along b to 14.7 at 18° from the normal to the ab plane, with a harmonic mean of 1.03. Their band comes within 0.02 eV of that edge at Γ, where the gap counts as direct. Their density-of-states mass, with all bands and valleys, is 2.57 mₑ. At the edge's own wavevector, the next band lies 0.30 eV lower. Among the states within 0.1 eV of the edge, that vertical distance falls to about 0.17 eV.", "The gap of these bands, 0.95 eV, is well under HSE06's with spin–orbit coupling, 1.76, so a light band's mass is probably too light.", "The remaining notes are on the crystal's structure and ground state.", "Started from a learned potential's guess instead, DFT relaxes the crystal into another form, with space group P2_1/m and 27.48 Å³ per atom, which is 3 meV per atom lower."], "on_the_method": {"known_error": "These bands' gap is far from HSE06's, which our tests don't cover, and a light band's mass can then be off by a factor of two or more."}}, "run_times": {"this_property": ["r²SCAN+rVV10 single point with band energies, 6 runs (10 atoms, 96 k-points): from 9 s (bands at 54 k-points) to 27 s (bands at 320 k-points) on 16 vCPUs (Intel Xeon), summing to 1.7 min.", "r²SCAN+rVV10 single point with band energies (10 atoms, 96 k-points, bands at 1 k-point): 16 s on 4 vCPUs (Intel Xeon).", "BoltzTraP2, band interpolation and Boltzmann transport (10 atoms, 3 bands, 637 irreducible k-points): 34 s on 4 vCPUs (AMD EPYC).", "Together these used 31 vCPU-minutes."]}}